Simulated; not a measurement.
{"formula": "LiRh2Si2", "space_group": "P4/mbm", "property": "optical response and colour of a metal", "method": {"name": "r²SCAN", "program": "dft", "known_error": "In our tests on 21 metals, its reflectance near 633 nm missed the measured one by 4 percentage points in the median, but by 19 to 28 in copper, TiN and AuAl₂, and in an earlier test by 38 in VN."}, "notes": ["The spectrum is that of independent particles, without local fields or spin–orbit coupling. The free electrons' damping isn't calculated, but taken as 0.1 eV. The transitions between bands are smeared by 0.1 eV, and their lifetimes, which would smooth peaks and dips, are left out.", "A reflectance is a flat surface's at normal incidence, and the colour is that of its mirror reflection in daylight. They and ε are means over polarisations. The film is free-standing and has that mean ε, and the sunlight is AM1.5G. The sphere is far smaller than the wavelength, and a value for a range is a mean over photon energy. The dip is the lowest clear local minimum from 390 to 750 nm, and its place is only rough.", "The lowest plasmon is taken as the first energy at which ε₁ rises through zero with an ε₂ under 2, or under 5 if that zero is sharp. The strongest peak of energy loss can lie far higher. Over 8 eV ε₁ often grazes zero, so the plasmon can be many eV wide, and another zero could have counted. Its energy hasn't been tested against measurement."], "structure": {"cell": {"a": 6.988, "c": 2.737}, "sites": [["Li", "2a", 0, 0, 0], ["Rh", "4h", 0.1496, 0.6496, 0.5], ["Si", "4g", 0.3547, 0.8547, 0]], "relaxed_in": "r²SCAN", "starting_structure": "a calculated one from the Materials Project"}, "values": {"unscreened_plasma_energy_of_free_electrons_eV": 4.3, "least_unscreened_plasma_energy_over_polarisations_eV": 4.23, "polarisation_of_plasmon_and_onset": "none, as they are those of the mean ε", "lowest_plasmon_eV": 20.81, "interband_onset_eV": null, "reflectance_percent": {"450 nm": 48, "550 nm": 45, "633 nm": 42, "650 nm": 43}, "permittivity_at_633_nm": {"ε1": 3.2, "ε2": 11}, "dip_in_reflectance": {"wavelength_nm": 630, "reflectance_percent": 42}, "interband_ε2": {"0.5 eV": 32, "0.75 eV": 25, "1 eV": 22, "1.25 eV": 20, "1.5 eV": 20, "2 eV": 11, "3 eV": 11, "5 eV": 6.6}, "colour_CIELAB": {"L*": 73, "a*": -2, "b*": -3, "C*": 4}, "sunlight_absorbed_by_an_opaque_piece_percent": 48, "daylight_through_a_10_nm_film_percent": 33, "width_of_hyperbolic_range_eV": 0.0, "absorption_of_a_small_sphere_in_water_um2_per_um3": {"400 to 700 nm": 14, "700 to 1350 nm": 8.1}, "mean_interband_ε2_from_800_to_2500_nm": 23}, "ground_state": {"method": "r²SCAN", "program": "dft", "energy_above_hull_meV_per_atom": 2, "magnetic_order": "none"}, "notes_on_the_results": {"notes": ["The free electrons' plasma energy is 4.30 eV (4.2 across c and 4.4 along c). The mean ε₁ first rises through zero at 1.84 eV, but with an ε₂ of 11 that is too damped to count as a plasmon. The lowest zero that is sharp, or has little loss, is the plasmon at 20.81 eV.", "Up to 8 eV, the mean ε₂ of the transitions between bands has a local peak of 11 at 6.6 eV. It is already over 1 at 0.3 eV, the lowest energy that is looked at, so no onset is given. A clear window, in which it stays under 1 just above the plasmon, is looked for only where the plasmon lies under 5 eV.", "At 633 nm, by axis, ε is −0.10 + 15i across c and 9.7 + 2.9i along c. Depending on the polarisation, it reflects 49% across c and 28% along c, a contrast of 22 points by the unrounded values.", "Between 0.5 and 5 eV, a small sphere of it in water absorbs with its most prominent peak at 4.00 eV, where its cross-section for each volume is 47 μm² per μm³ and ε is −0.51 + 6.0i for the polarisation that absorbs most. The sphere's plasmon needs ε₁ near −3.5 and a small ε₂.", "From 2.19 eV to 4.08 eV, ε₁ is negative for one polarisation and positive for another, and that is the widest of several such stretches. But to count as hyperbolic it has to be larger in size than ε₂ in both, and no such range is 0.05 eV wide. Within that stretch it comes nearest at 2.96 eV, where ε is −3.6 + 11i across c and 9.4 + 11i along c."]}, "run_times": {"this_property": ["r²SCAN single point with independent-particle optics (10 atoms, 450 k-points, 63 empty bands): 12 min on 4 vCPUs (AMD EPYC)."]}}